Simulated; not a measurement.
{"formula": "C24H16F4N2O4", "space_group": "P-1", "property": "relaxed structure and formation energy", "method": {"name": "r²SCAN+rVV10", "program": "dft", "known_error": "On molecular and organic crystals with hydrogen in our tests, none with a Hubbard U, it put 14 formation energies 0.1 eV per atom below their measured enthalpies, and made volumes 5% too small, on average. Its competing phases and elements may have used any of our builds. Put on one zero, their energies agreed within 0.13 meV per atom in nine of ten, but about one magnetic run in fifty ended in another state."}, "notes": ["The hull is built from a list of measured and predicted phases of these elements, in the same method. Most of those were relaxed by a learned potential and then loosely by DFT, which in a few left the potential's cell as it was.", "The formation energy leaves out zero-point energy, which matters with so much hydrogen.", "The cohesive energy is relative to free atoms, and not to free molecules.", "An organic compound can lie far above the hull and still keep, since its bonds change only over high barriers.", "The groups are judged by their atoms' distances, and leave out bonds to metals.", "A label such as C1 counts that element's sites, in the structure's order.", "The formation energy is relative to graphite, H₂ molecules, O₂ molecules, N₂ molecules and F₂ molecules.", "Our list of phases has no other structure of this formula, so none was compared.", "In a crystal of molecules, the gap in r²SCAN+rVV10 was typically 35 to 45% narrower than by G₀W₀ in our tests."], "values": {"formation_energy_eV_per_atom": -0.324, "energy_above_hull_meV_per_atom": 288, "cohesive_energy_eV_per_atom": 5.26, "band_gap_eV": 3.23, "gap_is_direct": false, "least_direct_gap_eV": 3.25, "density_g_per_cm3": 1.65, "volume_Å3_per_atom": 9.5, "magnetic_order": "none", "covalent_groups_of_non_metals_per_formula_unit": {"C7H4F2O2": 2, "C10H8N2": 1}, "dimensions_of_bonding": 0, "is_polar": false, "nearest_neighbours_Å": {"H–O": 1.07, "C–H": 1.08, "C–O": 1.22, "C–N": 1.33, "C–F": 1.34, "C–C": 1.38}, "neighbours": {"C1 and C2": "1 F at 1.34 to 1.35 Å and 2 C at 1.38 to 1.39 Å", "C3, C7, C8, C9 and C10": "1 H at 1.08 Å and 2 C at 1.38 to 1.40 Å (C–C–C 119 to 122°)", "C4 and C12": "3 C at 1.39 to 1.50 Å", "C5": "2 O at 1.22 and 1.31 Å (124° apart) and 1 C at 1.50 Å", "C6 and C11": "1 H at 1.08 to 1.09 Å, 1 N at 1.33 to 1.34 Å and 1 C at 1.38 Å (N–C–C 123°)", "H1, H2, H3, H4, H5, H7 and H8": "1 C at 1.08 to 1.09 Å", "H6": "1 O at 1.07 Å, facing 1 N at 1.49 Å (O–H···N 171°)", "O1": "1 C at 1.22 Å", "O2": "1 H at 1.07 Å and 1 C at 1.31 Å", "N": "2 C at 1.33 and 1.34 Å (119° apart)", "F1 and F2": "1 C at 1.34 to 1.35 Å"}, "lowest_mixture_of_other_formulas": [{"formula": "C", "share_of_atoms": 0.47}, {"formula": "NH4HF2", "space_group": "Pmna", "share_of_atoms": 0.24, "formation_energy_eV_per_atom": -1.183, "structure_is_from": "the Materials Project"}, {"formula": "(H3O)F", "space_group": "Pnma", "share_of_atoms": 0.1, "formation_energy_eV_per_atom": -1.363, "structure_is_from": "the Materials Project"}, {"formula": "NH4HCO3", "space_group": "Pccn", "share_of_atoms": 0.1, "formation_energy_eV_per_atom": -0.965, "structure_is_from": "the Materials Project"}, {"formula": "H2O", "space_group": "R-3", "share_of_atoms": 0.09, "formation_energy_eV_per_atom": -1.067, "structure_is_from": "the Materials Project"}], "energy_above_that_mixture_meV_per_atom": 288}, "structure": {"cell": {"a": 6.794, "b": 6.766, "c": 10.874, "alpha": 91.38, "beta": 89, "gamma": 71.94}, "sites": [["C", "2i", 0.006, 0.4714, 0.3212], ["C", "2i", 0.01, 0.2964, 0.3862], ["C", "2i", 0.1787, 0.1925, 0.4538], ["C", "2i", 0.1774, 0.5432, 0.3187], ["C", "2i", 0.183, 0.7264, 0.2461], ["C", "2i", 0.2562, 0.2016, 0.0682], ["C", "2i", 0.2915, 0.3687, 0.0115], ["C", "2i", 0.3492, 0.265, 0.4544], ["C", "2i", 0.3486, 0.4361, 0.3867], ["C", "2i", 0.3782, 0.7233, 0.8961], ["C", "2i", 0.4264, 0.8859, 0.8418], ["C", "2i", 0.4782, 0.4111, 0.0291], ["H", "2i", 0.1154, 0.1617, 0.0533], ["H", "2i", 0.1737, 0.0592, 0.5055], ["H", "2i", 0.1737, 0.4608, 0.9529], ["H", "2i", 0.2293, 0.7041, 0.8784], ["H", "2i", 0.3157, 0.9928, 0.7846], ["H", "2i", 0.3553, 0.9054, 0.2107], ["H", "2i", 0.4815, 0.1891, 0.5092], ["H", "2i", 0.4824, 0.4902, 0.3844], ["O", "2i", 0.0488, 0.8131, 0.1744], ["O", "2i", 0.349, 0.7807, 0.2673], ["N", "2i", 0.3937, 0.0775, 0.1414], ["F", "2i", 0.1584, 0.7684, 0.6161], ["F", "2i", 0.1684, 0.4323, 0.7362]], "relaxed_in": "r²SCAN+rVV10", "before_relaxation": {"source": "a measured one from the Crystallography Open Database", "space_group": "P-1", "cell": {"a": 6.916, "b": 6.922, "c": 11.215, "alpha": 88.87, "beta": 88.15, "gamma": 72.09}, "sites": [["C", "2i", 0.0172, 0.4688, 0.3207], ["C", "2i", 0.0177, 0.2977, 0.3873], ["C", "2i", 0.1802, 0.1967, 0.4559], ["C", "2i", 0.1828, 0.5415, 0.3194], ["C", "2i", 0.1897, 0.7247, 0.247], ["C", "2i", 0.2675, 0.1982, 0.0714], ["C", "2i", 0.3002, 0.3651, 0.0136], ["C", "2i", 0.3462, 0.268, 0.4566], ["C", "2i", 0.3488, 0.4369, 0.3881], ["C", "2i", 0.3793, 0.7204, 0.8965], ["C", "2i", 0.4242, 0.8838, 0.8417], ["C", "2i", 0.4792, 0.4104, 0.0298], ["H", "2i", 0.1462, 0.1705, 0.0594], ["H", "2i", 0.1784, 0.0828, 0.5008], ["H", "2i", 0.202, 0.4464, 0.964], ["H", "2i", 0.2555, 0.6985, 0.8839], ["H", "2i", 0.3285, 0.9691, 0.7923], ["H", "2i", 0.3505, 0.8754, 0.2255], ["H", "2i", 0.4567, 0.2027, 0.5032], ["H", "2i", 0.4629, 0.4812, 0.3878], ["O", "2i", 0.0599, 0.8115, 0.1773], ["O", "2i", 0.3518, 0.7754, 0.2663], ["N", "2i", 0.4024, 0.0764, 0.1431], ["F", "2i", 0.1475, 0.767, 0.6152], ["F", "2i", 0.151, 0.4392, 0.7399]]}}, "measured": ["Measured at 150 K: a = 6.916 Å, b = 6.922 Å, c = 11.215 Å, α = 88.87°, β = 88.15° and γ = 72.09° (Saha et al., CrystEngComm, 2015; COD 7218973). The relaxed volume is 7.0% smaller. In the measured cell, the relaxed fractional coordinates put every atom but H within 0.13 Å of its measured place, and every H within 0.28 Å. A measured place of H is often rough, above all where it was found with X-rays, which hardly see H and put it too near the atom that it is bonded to."], "notes_on_the_results": {"notes": ["DFT reaches this structure both by itself and after a learned potential has taken the relaxation's first steps. No distortion of lower symmetry was looked for, except any that an order of spins or orbitals brings, so the crystal may be unstable against one.", "Its volume ends 7% smaller than in the measured structure from which it began. The calculation leaves out thermal and zero-point expansion.", "The strongest bonds, judged by their lengths, form separate C₁₀H₈N₂ and C₇H₄O₂F₂ groups, and the shortest contact between those is H–N at 1.49 Å. Between atoms other than H it is O–N at 2.55 Å.", "No moments survive from a start with parallel spins.", "The band gap is indirect, from the zone-boundary point k = (0, 0.5, 0) to the zone-boundary point k = (0.5, 0.5, −0.5). The least direct gap lies at the zone-boundary point k = (0, 0.5, 0). Here k is in the reciprocal axes of the conventional cell."]}, "run_times": {"relaxation_and_ground_state": ["The learned potential PET-MAD, first guess at the structure, which DFT may not use (50 atoms): 27 s on 4 vCPUs (AMD EPYC).", "r²SCAN+rVV10 single point, 2 runs (50 atoms, 18 k-points, spin-polarised): 7 to 21 s each on 16 vCPUs.", "r²SCAN+rVV10 relaxation, 4 runs (50 atoms): from 14 s (24 k-points, 2 steps) to 42 s (18 k-points, 16 steps) on 16 vCPUs (Intel Xeon), summing to 1.8 min.", "r²SCAN+rVV10 single point with band energies, 2 runs (50 atoms, 24 k-points): 11 s (bands at 87 k-points) and 28 s (bands at 52 k-points) on 16 vCPUs.", "Together these used 48 vCPU-minutes."]}}